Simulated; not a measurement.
{"formula": "Li2GeO3", "space_group": "Cmc2_1", "property": "spontaneous polarisation and its reversal", "method": {"name": "r²SCAN, by the Berry phase along a path from a relaxed non-polar structure, at 0 K", "program": "The DFT code, with our own scripts for that structure, the path, the branch and the barrier", "known_error": "In our tests on 22 ferroelectric phases, the polarisation at 0 K was typically 28% from the one measured at finite temperature and usually too high, by half or more in all five with barriers under 5 meV per atom. At worst it was 6.6 times the measured one in SrBi₂Ta₂O₉ and 3.5 times in Sn₂P₂S₆, or 1.9 and 2.3 times other published values, which we took up only after seeing those misses. No measurement tests the barrier or the field."}, "notes": ["The polarisation is the change from the reference, a non-polar structure halfway to the reversed crystal, on the one branch that the Berry phase follows over 7 points of a path from there to the crystal, which are interpolated and not relaxed. It is the charge that this route carries, and one that moves other atoms, or turns whole molecules, can give another size or the opposite sign.", "The reference was relaxed with its symmetry held, and is given with its own axes, origin and order of sites.", "The shifts of the crystal's sites run from the reference to the crystal, and are measured from the mean of the O atoms.", "The reference is the top of the path. Another route could be easier.", "The ideal field comes from the path's steepest slope of the energy against the polarisation, with the whole crystal turning over at once. Real crystals switch at far lower fields, by moving the walls between domains, if they don't break down first.", "Of four far references that were found, DFT was given only the nearest two.", "References were sought only in the crystal's primitive cell. An antipolar order that needs a larger cell wasn't tried, and could lie far lower, even below the crystal.", "The remaining notes are on the crystal's structure and ground state.", "The gap in r²SCAN is typically 20 to 30% too narrow, by our tests."], "caution": "Some of these results are doubtful; see the notes after them.", "values": {"spontaneous_polarisation_μC_per_cm2": 78.7, "switching_barrier_upper_bound_meV_per_atom": 52.5, "polar_well_depth_upper_bound_meV_per_atom": 52.5, "ideal_switching_field_upper_bound_MV_per_cm": 24.8, "its_components_along_the_axes_μC_per_cm2": {"c": 78.7}, "quanta_between_branches_μC_per_cm2": {"c": 61.4}, "shifts_along_the_polarisation_Å": {"Li": 0.56, "Ge": 0.51, "O1": -0.11, "O2": 0.06}, "reference_band_gap_eV": 4.15, "reference_energy_above_the_crystal_meV_per_atom": 52.5, "reference_structure": {"space_group": "Cmcm", "cell": {"a": 10.144, "b": 5.866, "c": 4.039}, "sites": [["Li", "8g", 0.1809, 0.1517, 0.25], ["Ge", "4c", 0, 0.6837, 0.25], ["O", "4c", 0, 0.3731, 0.25], ["O", "8g", 0.151, 0.8176, 0.25]]}}, "structure": {"cell": {"a": 9.583, "b": 5.449, "c": 4.852}, "sites": [["Li", "8b", 0.1755, 0.158, 0], ["Ge", "4a", 0, 0.3209, 0.4912], ["O", "4a", 0, 0.3655, 0.8621], ["O", "8b", 0.1532, 0.1813, 0.3974]], "relaxed_in": "r²SCAN", "starting_structure": "a measured one from the Crystallography Open Database"}, "ground_state": {"method": "r²SCAN", "program": "dft", "energy_above_hull_meV_per_atom": 5, "magnetic_order": "none"}, "notes_on_the_results": {"notes": ["The path has a gap at every point that was calculated.", "The search went on to far references, which take a large shear, or a shift of over 1.2 Å for some atom or 0.56 Å as a root mean square, but any that DFT was given couldn't be relaxed, or changed too far as it relaxed.", "The remaining notes are on the crystal's structure and ground state.", "The crystal lies 5 meV per atom above another structure of this formula, one built by analogy with a form of Li₂SnO₃, in space group C2/c."]}, "run_times": {"this_property": ["r²SCAN relaxation, 3 runs (12 atoms): from 9 s (80 k-points, 2 steps) to 17 s (96 k-points, 9 steps) on 4 vCPUs (AMD EPYC), summing to 38 s.", "r²SCAN relaxation, 4 runs (12 atoms): from 6 s (100 k-points, 3 steps) to 15 s (72 k-points, 21 steps) on 16 vCPUs (AMD EPYC), summing to 43 s.", "r²SCAN single point, 2 runs (12 atoms): 13 s (336 k-points) and 16 s (294 k-points) on 4 vCPUs (AMD EPYC).", "r²SCAN single point with band energies, 2 runs (12 atoms, 80 k-points): 7 s (bands at 15 k-points) and 10 s (bands at 97 k-points) on 4 vCPUs (AMD EPYC).", "r²SCAN single point with Berry-phase polarisation, 7 runs (12 atoms, 150 k-points): 14 to 19 s each on 4 vCPUs (AMD EPYC), summing to 2.1 min.", "The learned potential PET-OMat, screening of polarisation-switching paths (12 atoms, 4 paths): 18 s on 4 vCPUs (Intel Xeon).", "Together these used 27 vCPU-minutes."]}}